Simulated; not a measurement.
{"formula": "CeZnGe", "space_group": "P6_3/mmc", "property": "electric field gradients and quadrupole couplings", "method": {"name": "r²SCAN", "program": "dft", "known_error": "In our tests on 74 crystals, none a known magnet or with a U, 83 quadrupole couplings lay typically 10% from the measured ones, but small ones can be far off, and in four salts with nearly degenerate d orbitals Fe's Mössbauer splittings were mostly 1.6 to 3 times too large."}, "notes": ["The gradients are for atoms at rest. Vzz is the tensor's principal value of largest size. A coupling is the size of eQVzz/h, for the isotope's tabulated quadrupole moment Q (Stone, IAEA, INDC(NDS)-0833, 2021). A site's number counts its element's sites in the structure's order.", "Spin–orbit coupling is left out, which can move the gradients at and beside Ce. In our tests it moved some heavy elements' by next to nothing, and Bi's in Bi₂Se₃ by over half.", "The remaining notes are on the crystal's structure and ground state.", "r²SCAN leaves the 4f electron of trivalent Ce at the Fermi level, which can make an insulator a metal. A partly filled 4f shell has several states in r²SCAN, and a calculation can end in one that is up to 0.1 eV per atom above the lowest.", "r²SCAN can give a metal moments that are too large, or that the real one lacks, and can choose the wrong order."], "caution": "Some of these results are doubtful; see the notes after them.", "structure": {"cell": {"a": 4.29, "c": 16.783}, "sites": [["Ce", "2a", 0, 0, 0], ["Ce", "2b", 0, 0, 0.25], ["Zn", "4f", "1/3", "2/3", 0.1439], ["Ge", "4f", "1/3", "2/3", 0.6165]], "relaxed_in": "r²SCAN", "starting_structure": "a calculated one from the Materials Project"}, "values": {"sites": {"Ce1": {"Vzz_1e21_V_per_m2": null}, "Ce2": {"Vzz_1e21_V_per_m2": null}, "Zn": {"Vzz_1e21_V_per_m2": 2.46, "asymmetry": 0.0, "Vzz_axis": "along c", "isotope": "67Zn", "quadrupole_coupling_size_MHz": 7.25, "highest_NQR_line_MHz": 2.18}, "Ge": {"Vzz_1e21_V_per_m2": -4.4, "asymmetry": 0.0, "isotope": "73Ge", "quadrupole_coupling_size_MHz": 20.8, "highest_NQR_line_MHz": 3.47}}}, "ground_state": {"method": "r²SCAN", "program": "dft", "energy_above_hull_meV_per_atom": 0, "magnetic_order": "antiferromagnetic"}, "notes_on_the_results": {"notes": ["In 10²¹ V/m², Vzz comes out as −0.16 (asymmetry 0.00) at Ce1 and +2.87 (asymmetry 0.00) at Ce2. That isn't given as a value, since the f shell may be partly filled, and this calculation can't be relied on for which of its orbitals are filled.", "At Ge, a coarser mesh of k-points may change the gradient by up to a quarter, or by 0.04 × 10²¹ V/m² where it is small.", "The gradients are those of the magnetic state, whose order, uneven filling of the orbitals or slight distortion can give a site a gradient or an asymmetry that the structure's symmetry forbids. Where it makes a site's atoms differ, the largest is given. Vzz runs from −4.40 to −4.12 at Ge. An NQR line leaves out the hyperfine field of that order, which would split it.", "The remaining notes are on the crystal's structure and ground state.", "Learned potentials relaxed some other structures of this formula and put them higher, and DFT didn't calculate them, so one may still be lower.", "In its magnetic order, a distortion shifts atoms by up to 0.01 Å, which is averaged out in the structure that is given."]}, "run_times": {"this_property": ["r²SCAN single point with electric field gradients, 2 runs (12 atoms, spin-polarised): 2.9 min (432 k-points) and 5.4 min (900 k-points) on 16 vCPUs (AMD EPYC)."]}}